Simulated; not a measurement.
{"formula": "K2Mo2O7", "space_group": "P-1", "property": "relaxed structure and ground state", "method": {"name": "r²SCAN", "program": "dft", "in_general": "The crystal is relaxed with density functional theory in a plane-wave PAW code, using r²SCAN, a meta-GGA functional, with spin. DFT starts from a learned potential's guess (PET-MAD or PET-OMat) where that lies near the starting structure, and from the starting structure too where the guess goes far. A few collinear magnetic orders are tried wherever a moment survives, and the relaxation keeps the starting symmetry unless such an order lowers it. All this is at 0 K, for perfectly ordered crystals, without zero-point energy, spin–orbit coupling, a Hubbard U or long-range dispersion forces."}, "values": {"volume_Å3_per_atom": 15.99, "density_g_per_cm3": 3.61, "formation_energy_eV_per_atom": -2.25, "cohesive_energy_eV_per_atom": 5.24, "band_gap_eV": 3.81, "least_direct_gap_eV": 3.81, "magnetic_order": "none"}, "structure": {"cell": {"a": 6.979, "b": 7.244, "c": 7.56, "alpha": 82.08, "beta": 68.34, "gamma": 85.66}, "sites": [["K", "2i", 0.1943, 0.3374, 0.3445], ["K", "2i", 0.2612, 0.8805, 0.0641], ["Mo", "2i", 0.2531, 0.4121, 0.8074], ["Mo", "2i", 0.3269, 0.8497, 0.5535], ["O", "2i", 0.0109, 0.5901, 0.1492], ["O", "2i", 0.1183, 0.9608, 0.7107], ["O", "2i", 0.2136, 0.708, 0.4531], ["O", "2i", 0.3232, 0.2703, 0.9814], ["O", "2i", 0.3511, 0.6494, 0.7665], ["O", "2i", 0.3789, 0.3142, 0.593], ["O", "2i", 0.4431, 0.0312, 0.3579]], "relaxed_in": "r²SCAN", "starting_structure": "a measured one from the Crystallography Open Database", "before_relaxation": {"space_group": "P-1", "cell": {"a": 6.95, "b": 7.24, "c": 7.51, "alpha": 82.5, "beta": 68, "gamma": 88}, "sites": [["K", "2i", 0.191, 0.3342, 0.3467], ["K", "2i", 0.2627, 0.8816, 0.0627], ["Mo", "2i", 0.255, 0.4122, 0.8045], ["Mo", "2i", 0.328, 0.8496, 0.5528], ["O", "2i", 0.0159, 0.5869, 0.1488], ["O", "2i", 0.1211, 0.9584, 0.7163], ["O", "2i", 0.211, 0.7072, 0.4487], ["O", "2i", 0.3221, 0.2749, 0.9817], ["O", "2i", 0.3384, 0.6463, 0.7686], ["O", "2i", 0.3829, 0.3165, 0.5852], ["O", "2i", 0.4449, 0.0365, 0.355]]}}, "measured": ["Measured at an unlisted temperature: a = 6.950 Å, b = 7.240 Å, c = 7.510 Å, α = 82.50°, β = 68.00° and γ = 88.00° (Kristallografiya 16, 742, 1971; COD 1530332). The relaxed volume is 1.3% larger. In the measured cell, the relaxed fractional coordinates put every atom within 0.09 Å of its measured place."], "notes_on_the_results": {"notes": ["Relaxed K₂Mo₂O₇: space group P-1, 22 atoms in the primitive cell, 15.99 Å³ per atom, 3.61 g/cm³", "Neighbours: K1 has 8 O (7 at 2.62 to 2.97 and 1 at 3.35 Å) [1 more O at 3.53 Å]. K2 has 9 O at 2.69 to 3.27 Å. Mo1 has 4 O (3 at 1.75 and 1 at 1.84 Å) [MoO₄ tetrahedron, angles 106 to 113°]. Mo2 has 6 O (3 at 1.73 to 1.82 and 3 at 2.06 to 2.27 Å) [MoO₆ octahedron, uneven bonds, angles 76 to 104°]. O1 has 1 Mo at 1.75 Å and 2 K at 2.69 and 2.73 Å. O2 has 1 Mo at 1.73 Å and 3 K (1 at 2.83, 1 at 3.15 and 1 at 3.35 Å). O3 and O4 have 1 Mo at 1.74 to 1.75 Å and 3 K at 2.66 to 2.94 Å. O5 has 2 Mo at 1.84 and 2.06 Å (124° apart) and 2 K at 2.84 and 2.97 Å. O6 has 2 Mo at 1.75 and 2.27 Å (140° apart) and 1 K at 2.62 Å. O7 has 2 Mo at 1.82 and 2.22 Å (103° apart) and 3 K (1 at 2.73, 1 at 3.10 and 1 at 3.27 Å). The shortest Mo–Mo distance is 3.18 Å, K–K 3.62 Å and K–Mo 3.75 Å.", "Formation energy: −2.250 eV per atom, from bcc K (space group Im-3m), bcc Mo (space group Im-3m) and O₂ molecules.", "Magnetism: no moments survive from a start with parallel spins.", "Band gap (r²SCAN): 3.81 eV, direct, at a point near k = (0.43, −0.36, 0.48). The valence bands are as high at the zone-boundary point k = (0.5, 0.5, 0.5), to within 0.01 eV. The conduction bands are as low at a point near k = (0.52, 0.32, 0.39), to within 0.01 eV. Here k is in the reciprocal axes of the conventional cell."]}, "run_times": {"this_calculation": ["The learned potential PET-MAD, first guess at the structure, which DFT may not use (22 atoms): 13 s on 4 vCPUs (Intel Xeon).", "r²SCAN single point (22 atoms, 36 k-points, spin-polarised): 18 s on 4 vCPUs (AMD EPYC 9R45).", "r²SCAN single point (22 atoms, 120 k-points): 11 s on 16 vCPUs (AMD EPYC).", "r²SCAN relaxation (22 atoms, 36 k-points, 7 steps): 85 s on 4 vCPUs (AMD EPYC 7R43).", "r²SCAN single point with band energies (22 atoms, 36 k-points, bands at 126 k-points): 3 s on one H100 GPU.", "r²SCAN single point with band energies, 2 runs (22 atoms, 36 k-points): 16 s (bands at 30 k-points) and 26 s (bands at 37 k-points) on 4 vCPUs (AMD EPYC).", "Together these used 13 vCPU-minutes and 3 s of an H100."]}}